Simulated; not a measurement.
{"formula": "NiRhNbO6", "space_group": "P4_2nm", "property": "magnetic ordering temperature, exchange couplings and magnons", "method": {"name": "r²SCAN linear response, with a classical Monte Carlo", "program": "The DFT code and UppASD 6.0.2"}, "notes": ["The spins are turned slightly, with all the electrons free to relax, and the energy is mapped on E = −Σ J e·e over pairs of unit vectors, so a positive J favours parallel spins.", "The magnons are from linear spin-wave theory without anisotropy.", "The response leaves out the U with which the crystal was relaxed.", "The Curie–Weiss temperature is much rougher than an ordering temperature, and can have the wrong sign where couplings compete.", "A coupling's neighbours are the number of such pairs that an atom of its first site has, on average.", "An element's sites are numbered as they come in the structure.", "The remaining notes are on the crystal's structure and ground state.", "r²SCAN+U can choose the wrong magnetic order, or give one to a crystal that really has none."], "caution": "The crystal's structure or ground state is in some doubt; see the notes after the results.", "values": {"neel_temperature_K": 256, "mean_field_temperature_K": 327, "curie_weiss_temperature_K": 1.1, "model_keeps_the_order": true, "magnon_bandwidth_meV": 145, "fastest_magnon_speed_km_per_s": 32, "slowest_magnon_speed_km_per_s": 22, "mean_spins_with_what_they_induce_μB": {"Ni": 1.75, "Rh": 1.53}, "chief_couplings": [{"pair": "Ni–Rh", "distance_Å": 3.05, "neighbours": 1, "spins": "parallel", "J_meV": 6.4}, {"pair": "Ni–Rh", "distance_Å": 3.59, "neighbours": 2, "spins": "opposed", "J_meV": -14.2}, {"pair": "Ni–Rh", "distance_Å": 3.59, "neighbours": 2, "spins": "parallel", "J_meV": 10.4}, {"pair": "Ni–Rh", "distance_Å": 5.53, "neighbours": 4, "spins": "opposed", "J_meV": -2.6}, {"pair": "Rh–Rh", "distance_Å": 4.61, "neighbours": 4, "spins": "opposed", "J_meV": -1.7}, {"pair": "Rh–Rh", "distance_Å": 5.61, "neighbours": 8, "spins": "half opposed", "J_meV": 1.1}, {"pair": "Ni–Ni", "distance_Å": 6.53, "neighbours": 2, "spins": "parallel", "J_meV": 9.4}, {"pair": "Ni–Ni", "distance_Å": 6.53, "neighbours": 2, "spins": "parallel", "J_meV": -0.8}]}, "structure": {"cell": {"a": 4.615, "c": 9.117}, "sites": [["Ni", "2a", 0, 0, 0], ["Rh", "2a", 0, 0, 0.3346], ["Nb", "2a", 0, 0, 0.6653], ["O", "4c", 0.1947, 0.1947, 0.5015], ["O", "4c", 0.1969, 0.1969, 0.1721], ["O", "4c", 0.2075, 0.2075, 0.8285]], "relaxed_in": "r²SCAN+U (U = 2.4 eV on Ni)", "starting_structure": "a calculated one from the Alexandria database"}, "ground_state": {"method": "r²SCAN+U", "program": "dft", "energy_above_hull_meV_per_atom": 89, "magnetic_order": "antiferromagnetic"}, "notes_on_the_results": {"notes": ["In this calculation it is an insulator, with a gap of 0.23 eV. That is judged on a k-mesh, between whose points so narrow a gap may close. The moments on O1 (0.10 μB) and O3 (0.13 μB) count as induced, and not as spins. Induced moments are by Hirshfeld's partitioning.", "All of one atom's couplings add up to: Ni +89.5, Rh +79.2 meV. In such a sum each counts as positive where it favours this order. The model fades them out between 7 and 14 Å, and each sum is of the faded ones, though the chief couplings are given whole. In the model, parallel spins lie 42 meV per spin above this order, with the structure held.", "In the model this order is stable against every small turn, so no spiral, canting or other order lies lower.", "The response is on a k-mesh of 75 points, with a smearing of 0.05 eV.", "Moments on 4d and 5d elements, here Rh, often shrink when they're turned far, which this model leaves out.", "With the same couplings, quantum spins that all had one S would have mean-field and Curie–Weiss temperatures (S + 1)/S times as large as these classical ones. But the model's moments differ in size, and if the real spins do too, no such factor holds.", "For Cr, Mn, Fe and Ni, r²SCAN's couplings are usually too strong (judging by Alaei et al., arXiv:2504.15764). Classical spins order too low, which partly hides that in the temperature.", "The remaining notes are on the crystal's structure and ground state.", "The crystal has moments on Rh, which has no U, and in our tests on such compounds the gap in r²SCAN+U was typically a third of HSE06's.", "The ground state leaves out spin–orbit coupling, which is strong on Rh, and can change or remove the moments, and with them the order and any gap."]}, "run_times": {"this_property": ["r²SCAN single point (36 atoms, 36 k-points, spin-polarised, light settings): 67 s on 4 vCPUs (AMD EPYC).", "r²SCAN single point with exchange couplings (36 atoms, 75 k-points, spin-polarised): 16 min on 16 vCPUs (Intel Xeon).", "UppASD, classical Heisenberg Monte Carlo temperature scan with the model's ground state and spin waves (8 spins and 932 couplings per cell, supercells of some thousands of spins): 3.6 min on 2 vCPUs (AMD EPYC).", "Together these used 4.4 vCPU-hours."]}}